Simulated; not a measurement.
{"formula": "Y6InP2Se3", "space_group": "C2/m", "property": "plasma frequency and Fermi velocity", "method": {"name": "r²SCAN", "program": "The DFT code and BoltzTraP2 26.3.1", "known_error": "In our tests on 28 metals, its plasma frequencies missed the measured ones by 13% in the median and were mostly too high, most of all in the magnets Fe and FeSn, at 1.7 and 2.6 times the measured."}, "notes": ["BoltzTraP2 interpolated the bands from 557 irreducible k-points. The sums over the Fermi surface are at 300 K, without spin–orbit coupling. The plasma frequency is Drude's, unscreened. All electrons are taken to have one mean free path λ, which isn't calculated. Correlations that make electrons heavier are left out."], "structure": {"cell": {"a": 18.016, "b": 4.043, "c": 8.366, "beta": 103.64}, "sites": [["Y", "4i", 0.1691, 0, 0.1007], ["Y", "4i", 0.1726, 0, 0.5717], ["Y", "4i", 0.495, 0, 0.739], ["In", "2a", 0, 0, 0], ["P", "4i", 0.3315, 0, 0.6624], ["Se", "2c", 0, 0, 0.5], ["Se", "4i", 0.3329, 0, 0.1695]], "relaxed_in": "r²SCAN", "starting_structure": "a calculated one from the Alexandria database"}, "values": {"plasma_frequency_eV": 2.98, "rms_fermi_velocity_1e5_m_per_s": 5.29, "resistivity_times_mean_free_path_1e-16_ohm_m2": 31.0, "lowest_plasma_frequency_eV": 2.65, "highest_plasma_frequency_eV": 3.13, "resistivity_times_mean_free_path_along_best_axis_1e-16_ohm_m2": 28.4, "resistivity_times_mean_free_path_along_worst_axis_1e-16_ohm_m2": 37.3}, "ground_state": {"method": "r²SCAN", "program": "dft", "energy_above_hull_meV_per_atom": 57, "magnetic_order": "none"}, "notes_on_the_results": {"notes": ["The plasma frequency is 2.65 eV at 21° from [10−1] and 3.13 across that direction, with a root mean square of 2.98. On their own k-mesh, these sums have 0.30 states per eV and atom at the Fermi level.", "The resistivity times λ is 28.4 × 10⁻¹⁶ Ω m² at 21° from the normal to the ab plane, 28.7 along b and 37.3 along [10−1], with a harmonic mean of 31.0."]}, "run_times": {"this_property": ["r²SCAN single point with band energies, 5 runs (12 atoms, 160 k-points): from 15 s (bands at 85 k-points) to 65 s (bands at 320 k-points) on 16 vCPUs, summing to 2.4 min.", "BoltzTraP2, band interpolation and Boltzmann transport, 3 runs (12 atoms): from 4 s (4 bands, 85 irreducible k-points) to 4 s (4 bands, 557 irreducible k-points) on 4 vCPUs (AMD EPYC), summing to 12 s.", "Together these used 38 vCPU-minutes."]}}